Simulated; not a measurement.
{"fragment": "Al(C2H5)F", "formula": "AlC2H5F", "face": "Al₃Ti(110)", "about": "Part of a network of reactions for the thermal atomic layer deposition of Al3Ti on itself. The slab was cut from the crystal at rev-vdW-DF2's lattice (a = 3.833, c = 8.610 Å), and is 8.1 Å thick, with its lowest 57% of atoms held and Al outermost. In rev-vdW-DF2 it had the lowest surface energy of 23 endings of 9 low-index faces that aren't polar, each in its smallest cell, at chemical potentials midway between those of the film's equilibria with its two neighbouring solids. In rev-vdW-DF2's tests of this slab with Cl, CO and an adatom, a finer k-mesh than the energies' moved an energy of adsorption by up to 0.03 eV (1.9%), a wider cell (where the site was the same) by 0.007 eV (0.5%), and more held layers by 0.07 eV (4.5%), where the percentages are of those energies' mean size.", "method": "Plane-wave PAW DFT. rev-vdW-DF2 made the structures and vibrations, from starts that learned potentials proposed, and r²SCAN+rVV10, optB88-vdW and RPBE are single points on those structures. optB88-vdW is close kin to rev-vdW-DF2, so their agreement shows little, and RPBE has no dispersion, so it binds large fragments too weakly. A star marks what is adsorbed. Each fragment is alone in its cell on a clean face, where a film that grows is crowded and rough. Energies are electronic, with no zero-point energy unless they say so. The slab is Al66Ti18, with its lowest 48 atoms held, in a cell of 1.40 nm² by 25 Å, with a dipole correction. Its k-mesh is 2×2 shifted for structures and 3×3 shifted for energies, which are extrapolated from a Gaussian smearing of 0.2 eV. Each energy had a search for lower electronic states. rev-vdW-DF2's also tested for a magnet, and the other methods have spin only where it found one. Free molecules and solids were relaxed in rev-vdW-DF2 too, in cells and meshes of their own, and each method has one cutoff for them and the slab. Atoms count as bonded within 1.22 times the sum of their covalent radii plus 0.1 Å, and hollows of different stacking aren't told apart. Wavenumbers are with the slab held still, so by the reduced mass the stretch of a bond to one of its atoms is too low, by up to about half where that atom is much the lighter.", "search": "The learned potential PET-MAD relaxed 112 starts, which were made by docking it at random sites. It then tried 64 changes to the lowest. Another learned potential relaxed 144 more starts. DFT relaxed 5 of the proposed structures.", "known_errors": ["Against 9 binding energies of H, O and small molecules on Ru, Rh and Ir, derived from measurements, the mean absolute error was 0.33 eV (29% of the mean size) in rev-vdW-DF2, 0.49 (43%) in r²SCAN+rVV10, 0.33 (29%) in optB88-vdW and 0.29 (25%) in RPBE. In rev-vdW-DF2, all of them were too strong. RPBE's error is mostly that of NH₃ and two alkanes, which it binds too weakly or not at all. In rev-vdW-DF2, 7 differences between them of over 0.2 eV (0.61 on average) were 25% off, and 100% had the right sign. So rev-vdW-DF2 missed our pass mark (0.2 eV and 25%, with differences under 50% off and 85% right in sign). Trends between faces are barely tested. No measured case had a halogen, a precursor or a large ligand, or was on Mo or a compound.", "In all 26 whole reactions that were checked against tabulated enthalpies (of metal halides, carbonyls and RuO₄), all four methods put the way from the gaseous precursor to the film too far uphill, by a mean 1.6 to 1.9 eV a molecule (47% to 57% of the mean size). Their spread doesn't show this error, and how it's shared among the steps is unknown.", "A random 75 early fragments were searched again, about three times as hard and from another seed. In rev-vdW-DF2 that found a state over 0.1 eV lower (3% of a mean formation energy) in 6 of them, by at most 0.8 eV. The larger ones among them had had about 50 to 65 starts on PET-MAD, where later ones have 112."], "first_starts_that_became_something_else_on_PET-MAD": {"Al(C2H5)* + F*": 1}, "formation_energy_eV": {"reaction": "Al(solid) + 2 CH4(g) + HF(g) → Al(C2H5)F* + 2 H2(g)", "rev-vdW-DF2": -1.21, "r²SCAN+rVV10": -1.22, "optB88-vdW": -1.41, "RPBE": -0.43, "range": "0.98 eV, 92% of their mean size (0.20 eV without RPBE)", "signs": "agree"}, "in_rev-vdW-DF2": {"bonded": "Al to 4 Al and 1 Ti; F to 1 Al", "bonds_to_the_slab_Å": {"Al1–Ti(s)": [2.69], "Al1–Al(s)": [2.8, 2.9, 2.99, 3.14], "F9–Al(s)": [1.88]}, "own_bonds_Å": {"Al1–C2": 1.98, "C2–H3": 1.1, "C2–H4": 1.11, "C2–C5": 1.53, "C5–H6": 1.1, "C5–H7": 1.1, "C5–H8": 1.1, "Al1–F9": 1.89}, "bader_charge_e": -0.55, "bader_charges_e": {"Al1": 1.14, "C2": -0.66, "H3": -0.01, "H4": -0.01, "C5": 0.03, "H6": -0.04, "H7": -0.03, "H8": -0.01, "F9": -0.98}, "work_function_eV": {"clean": 4.3, "with_it": 4.27}, "d_band_centre_of_the_bonded_atoms_when_clean_eV": 1.23, "largest_move_of_a_slab_atom_Å": 0.15, "poses_and_their_eV_above_it_on_the_structures_mesh": [["Al to 4 Al and 1 Ti; F to 1 Al", 0.0], ["Al to 4 Al and 1 Ti; F to 1 Al", 0.02]], "structure_Å": "Al1 0.00 0.00 1.42; C2 -0.56 0.53 3.24; H3 -0.92 -0.39 3.74; H4 0.36 0.82 3.78; C5 -1.62 1.63 3.36; H6 -1.29 2.57 2.87; H7 -2.57 1.34 2.88; H8 -1.85 1.89 4.41; F9 1.19 -1.40 1.85; Ti(s) -0.11 0.15 -1.26; Al(s) -1.49 -2.00 -0.05; Al(s) 1.27 2.30 0.00; Al(s) 1.35 -2.06 0.10; Al(s) -1.49 2.34 -0.05"}, "run_times": ["a search for a fragment's poses with the learned potential PET-MAD (93 atoms): 535 s on 16 vCPUs (Intel Xeon).", "relaxations with a learned potential, and not DFT (93 atoms): 33 s on one shared H100.", "rev-vdW-DF2 relaxation of a slab, 6 runs (84 to 93 atoms): 22 to 256 s each on 16 vCPUs (AMD EPYC, Intel Xeon).", "rev-vdW-DF2 single point on a slab, with a search for lower electronic states, 3 runs (84 to 93 atoms): 16 to 423 s each on 16 vCPUs (AMD EPYC, Intel Xeon).", "r²SCAN+rVV10 single point on a slab, with a search for lower electronic states, 2 runs (84 to 93 atoms): 87 to 505 s each on 16 vCPUs (AMD EPYC, Intel Xeon).", "optB88-vdW single point on a slab, with a search for lower electronic states, 2 runs (84 to 93 atoms): 23 to 40 s each on 16 vCPUs (AMD EPYC).", "RPBE single point on a slab, with a search for lower electronic states, 2 runs (84 to 93 atoms): 21 to 30 s each on 16 vCPUs (AMD EPYC).", "rev-vdW-DF2 force constants of an adsorbate by finite differences in the DFT code, 2 runs (93 atoms): 286 to 702 s each on 16 vCPUs (AMD EPYC, Intel Xeon)."]}